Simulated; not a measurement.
{"property": "core-level binding energies and their shifts (XPS)", "surface": "Si(100)-(2×1), with one H on each dimer atom", "species": "What this step leaves on the surface.", "step": "Ligand exchange on a hydrogen-ended face, on Si(100)-(2×1), with one H on each dimer atom: Sn(NMe₂)₄ binds at Si–H and loses NMe₂ as HNMe₂", "equation": "Si–H* + Sn(NMe₂)₄ → Si–Sn(NMe₂)₃* + HNMe₂", "notation": "A star marks what is bound to the surface. NMe₂ is dimethylamido.", "molecules": ["Sn(NMe₂)₄, tetrakis(dimethylamido)tin (TDMASn)", "HNMe₂, dimethylamine"], "structure_from": "r²SCAN+rVV10 in our DFT code relaxed it, after a search with a learned potential. In that functional the step's energy is -1.14 eV, where a negative one is downhill. That doesn't show that the step occurs, and the product may have lower forms.", "series": ["Core levels after a step on several surfaces: Sn(NMe₂)₄ binds at X–H and loses NMe₂ as HNMe₂, changing the surface", "Core levels after a step on Si(100)-(2×1), with one H on each dimer atom: M(NMe₂)₄ binds at Si–H and loses NMe₂ as HNMe₂, changing the central atom M", "Core levels after a step on Si(100)-(2×1), with one H on each dimer atom: SnL₄ binds at Si–H and loses L as HL, changing the ligand L", "Core levels after a step on Si(100)-(2×1), with one H on each dimer atom: a precursor of Sn binds at Si–H and loses NMe₂ as HNMe₂, changing the rest of the precursor"], "slab": "The slab was cut from the bulk crystal, with 7 atomic layers and an H-capped back. The lowest 2 layers and their H are held. Here its cell has 56 Si, 41 H, Sn, 6 C and 3 N in all, on 1.18 nm², which makes 0.85 of the added species per nm². This is the flat monohydride, whereas a wafer that was last cleaned in HF is rougher and richer in H.", "definition": "A binding energy is the energy that takes one electron out of that atom's core shell, with the other electrons relaxed and the nuclei held, as in the main line of an X-ray photoelectron spectrum (XPS). It counts from the clean face's vacuum level, with the substrate's own lines held where they are on the clean face, as spectra are aligned in practice. A measured spectrum counts from the sample's Fermi level, and so lies several eV lower, so it's the distances between the lines here, the substrate's included, that compare with one. A shift is this line less the other, so that a positive one is a higher binding energy. Its initial-state part is the change in the depth of the shell's Kohn–Sham level without a hole, and its final-state part is the rest, which is negative where the hole is better screened. Satellites, multiplets and vibrations are left out.", "method": "Plane-wave PAW DFT in VASP 6.6.1, in r²SCAN, HSE06 and PBEsol, all on that one structure, with a cutoff of 450 eV, real-space projectors, Gaussian smearing of 0.05 eV, a shifted 2×2 mesh, and the Coulomb kernel cut off across the vacuum. The PAW files are Si_GW, H, Sn_d, C and N_GW. Each energy is the difference of two self-consistent total energies, with and without the hole (ΔSCF). The hole is spherical and has no spin, and the rest of the core is frozen. The runs have no spin. The electron leaves the slab. Our own classical correction turns the thin slab, with a hole in every cell, into a thick solid with one hole. It treats the hole as a charge in a layered dielectric (after Komsa and Pasquarello, Phys. Rev. Lett. 110, 095505, 2013), whose permittivity is the slab's own answer to a field in r²SCAN. With a hole the bands' fillings are held, with few or no empty bands, so VASP's warnings of too few bands and of their order are expected. The energy is minimised until a step gains under 3 meV, or for at most 16 steps (twice, if those still gain over 30), in PBEsol from the ground state's orbitals, and then in each other functional from the last one's. That aims at the state which grows out of the ground state, though where the hole pulls an empty level down, electrons can drift into it. HSE06 took one point of that mesh, plus r²SCAN's change from there to the whole mesh. Charges are Bader's, from critic2, and count the hole's own. They're only a rough guide to a shift, since a hole makes its atom's basin swell, and the border between two atoms of one element moves easily. So a species' gain of Bader electrons overstates what the hole draws from the slab, most of all where its atom is bonded to the surface. A bond here is a distance within about 0.4 Å of the sum of two covalent radii.", "scale": "The calculation gives only differences, so each functional is made to match one measured line of each element, which no shift depends on: Sn 3d5/2 at 484.9 eV from the Fermi level in white tin (as given by the X-Ray Data Booklet), with HSE06 made to match r²SCAN on SnMe4 gas instead; N 1s at 405.52 eV in NH3 gas (as given by Jana and Herbert, 2023); C 1s at 290.84 eV in CH4 gas (as given by Wang and Chong, 2025); Si 2p3/2 at 107.1 eV in SiH4 gas (our estimate from the 107.3 eV that Ozaki et al., 2016 give for Si 2p, which we take for the doublet's centre). ", "known_errors": "Our lab check was on bare and ended faces of Si, Ge, diamond and SiC, small organic molecules on Si and Ge, and bare III–V faces. r²SCAN missed 31 measured shifts between two lines of one element in one sample by 0.12 eV on average, or 25% of their mean size (HSE06 by 0.12 eV and PBEsol by 0.14 eV), and by 0.6 at most, and had the right sign in 24 of the 25 of 0.2 eV or more. It missed 6 distances between lines of unlike elements by 0.17 eV on average, or 0.06% (HSE06 by 0.16 eV and PBEsol by 0.24 eV), and by 0.3 at most. In a change of those from one species or surface to another it missed by 0.23 eV, or 25% of the changes' mean size. That met our own marks. It had no case like this one, with such a species on this sort of substrate, so these values' errors may be larger. The scale of Sn is set in a metallic crystal, and carries over to other materials less well. On such scales r²SCAN's binding energies of gases were off from measurements by -0.1 to +0.1 eV for Sn, -1.2 to -0.3 eV for Ti, -1.1 to -0.3 eV for Cr, +0.3 to +0.4 eV for Fe and +0.2 to +0.9 eV for Co (at most 0.3%), and no other element was tested. A distance between such a line and another element's has that error too, and shifts between like compounds should be surer. On the molecules by which we chose the PAW files, r²SCAN's shifts differed on average from those of all-electron PySCF, whose whole core relaxes, by 0.03 eV for Sn (1%; 5 molecules; 0.17 eV in the final-state part alone), 0.04 eV for N (1%; 8 molecules; 0.02 eV in the final-state part alone), 0.05 eV for C (1%; 10 molecules; 0.03 eV in the final-state part alone) and 0.18 eV for Si (7%; 6 molecules; 0.11 eV in the final-state part alone). In tests on a few insulators and semiconductors, a line moved by 0.03 eV on average and 0.16 at most with the holes twice as far apart, at the same coverage (21 holes, in PBEsol); by 0.03 eV on average and 0.10 at most with a thicker slab (9 holes, in PBEsol); by 0.01 eV on average and 0.08 at most with a finer k-mesh (15 holes, in PBEsol); by 0.03 eV on average and 0.13 at most with a cutoff of 600 eV and exact projectors (9 holes, in r²SCAN). No shift of a surface species from a free molecule was checked against measurements, and such a one also has the error of the face's vacuum level. The lines are for this coverage, and include the field of the species in the other cells. In three PBEsol tests outside metals, a quarter of the coverage moved a line by 0.14 to 0.37 eV, or 14 to 27% of the species' change to the vacuum level. A line also depends on its structure: bonds 0.02 Å shorter moved one molecule's Hf 4f by 0.22 eV.", "substrate": {"about": "Its own lines are of a hole on one atom near the clean slab's middle, which is only 4 Å under its outermost atoms, moved by their initial-state shifts to the mean of that element's atoms there.", "binding_energy_eV": {"Si 2p3/2": {"r²SCAN": 103.85, "HSE06": 103.91, "PBEsol": 103.99}}, "standard_deviation_of_those_atoms'_levels_in_r²SCAN_eV": {"Si": 0.17}, "electronic_permittivity_in_the_slab's_middle_in_r²SCAN": 11.3, "change_of_the_vacuum_level_from_the_clean_face's_in_r²SCAN_eV": -0.05}, "lines": [{"line": "Sn 3d5/2", "atom": "Sn1", "which_is": "Sn in C6H18N3Sn, bonded to 3 N, and to Si of the surface", "atoms_like_it_with_itself": 1, "bond_lengths_ang": {"N": [2.03, 2.05, 2.05], "surface Si": [2.59]}, "height_over_the_clean_face's_outermost_heavy_atom_ang": 2.5, "binding_energy_eV": {"r²SCAN": 490.18, "HSE06": 490.23, "PBEsol": 490.03}, "shifts": [{"from": "free Sn(NMe2)4's Sn bonded to 4 N", "eV": {"r²SCAN": -1.29, "HSE06": -1.35, "PBEsol": -1.3}, "initial-state_part_in_r²SCAN_eV": 0.29, "final-state_part_in_r²SCAN_eV": -1.58}], "in_r²SCAN": {"bader_charge_without_and_with_the_hole_e": [1.6, 1.6], "species'_gain_of_bader_electrons_with_the_hole": 0.54, "correction_for_the_hole's_images_already_included_eV": 2.99}}, {"line": "N 1s", "atom": "N2", "which_is": "N in C6H18N3Sn, bonded to 2 C and Sn", "atoms_like_it_with_itself": 3, "bond_lengths_ang": {"C": [1.44, 1.45], "Sn": [2.05]}, "height_over_the_clean_face's_outermost_heavy_atom_ang": 3.1, "binding_energy_eV": {"r²SCAN": 402.05, "HSE06": 402.09, "PBEsol": 402.22}, "shifts": [{"from": "free Sn(NMe2)4's N bonded to 2 C and Sn", "eV": {"r²SCAN": -1.32, "HSE06": -1.35, "PBEsol": -1.33}, "initial-state_part_in_r²SCAN_eV": 0.05, "final-state_part_in_r²SCAN_eV": -1.37}], "in_r²SCAN": {"bader_charge_without_and_with_the_hole_e": [-1.27, -1.19], "species'_gain_of_bader_electrons_with_the_hole": 0.3, "correction_for_the_hole's_images_already_included_eV": 3.09}}, {"line": "C 1s", "atom": "C3", "which_is": "C in C6H18N3Sn, bonded to 3 H and N", "atoms_like_it_with_itself": 6, "bond_lengths_ang": {"H": [1.09, 1.1, 1.1], "N": [1.45]}, "height_over_the_clean_face's_outermost_heavy_atom_ang": 4.5, "binding_energy_eV": {"r²SCAN": 289.85, "HSE06": 289.84, "PBEsol": 289.83}, "shifts": [{"from": "free Sn(NMe2)4's C bonded to 3 H and N", "eV": {"r²SCAN": -1.11, "HSE06": -1.15, "PBEsol": -1.11}, "initial-state_part_in_r²SCAN_eV": 0.03, "final-state_part_in_r²SCAN_eV": -1.14}], "in_r²SCAN": {"bader_charge_without_and_with_the_hole_e": [0.42, -0.77], "species'_gain_of_bader_electrons_with_the_hole": 0.25, "range_of_the_like_atoms'_initial-state_shifts_from_this_one_eV": [-0.01, 0.13], "correction_for_the_hole's_images_already_included_eV": 3.32}}, {"line": "Si 2p3/2", "atom": "Si4", "which_is": "surface Si bonded to 3 Si, and to Sn of the species", "atoms_like_it_with_itself": 1, "bond_lengths_ang": {"Si": [2.36, 2.36, 2.41], "species Sn": [2.59]}, "height_over_the_clean_face's_outermost_heavy_atom_ang": 0.0, "binding_energy_eV": {"r²SCAN": 103.99, "HSE06": 104.09, "PBEsol": 104.13}, "shifts": [{"from": "the substrate's own line", "eV": {"r²SCAN": 0.14, "HSE06": 0.18, "PBEsol": 0.14}, "initial-state_part_in_r²SCAN_eV": 0.14, "final-state_part_in_r²SCAN_eV": 0.0}], "in_r²SCAN": {"bader_charge_without_and_with_the_hole_e": [-0.12, -1.27], "correction_for_the_hole's_images_already_included_eV": 2.69}}], "agreement_of_the_functionals": {"shifts_whose_sign_they_agree_on": 4, "shifts_whose_sign_they_disagree_on": 0, "their_mean_span": "0.04 eV, or 4% of the shifts' mean size"}, "clean_face's_top_atoms'_binding_energies_in_r²SCAN_eV": ["Si bonded to H and 3 Si, 0.0 Å deep: 104.12", "Si bonded to 4 Si, 1.2 Å deep: 103.87"], "structure": {"about": "In Å, with z along the outward normal. The atoms with lines are numbered, and the rest of the species and the slab's nearest atoms follow.", "cell_ang": [[10.872, 0.0, 0.0], [0.0, 10.872, 0.0], [0.0, 0.0, 25.0]], "atoms": ["Sn1 0.00 0.00 0.00", "N2 -1.87 -0.59 0.60", "C3 -2.14 -0.60 2.03", "Si4 0.42 -0.42 -2.52", "C 0.59 2.14 2.03", "N 0.59 1.87 0.60", "C 0.18 3.03 -0.16", "H -0.38 2.50 2.40", "H 1.34 2.90 2.26", "H 0.85 1.23 2.58", "H 0.14 2.80 -1.23", "H 0.90 3.85 -0.03", "H -0.81 3.41 0.13", "C -3.03 -0.18 -0.16", "H -2.90 -1.35 2.26", "H -1.23 -0.85 2.58", "H -2.51 0.37 2.40", "H -3.85 -0.90 -0.02", "H -2.80 -0.14 -1.23", "H -3.42 0.81 0.14", "C 2.52 -0.82 1.45", "N 1.12 -1.12 1.28", "C 0.82 -2.52 1.45", "H 2.72 0.24 1.25", "H 3.18 -1.42 0.79", "H 2.83 -1.03 2.48", "H -0.24 -2.72 1.25", "H 1.03 -2.83 2.48", "H 1.42 -3.18 0.79", "H 2.51 -2.51 -1.16", "Si -1.37 -1.36 -3.74", "Si 1.36 1.37 -3.74", "Si 2.12 -2.12 -2.55", "H 5.19 0.21 -1.13", "H -0.21 -5.19 -1.13", "H -2.65 -2.80 -1.11", "H 2.80 2.65 -1.11", "H 7.93 2.94 -1.12", "Si 3.15 2.30 -2.52", "Si -2.30 -3.15 -2.52", "Si 6.63 1.52 -3.74", "Si -1.52 -6.63 -3.74", "Si 2.63 0.09 -5.24", "Si -0.09 -2.63 -5.24", "Si 4.84 0.59 -2.53", "Si -0.59 -4.84 -2.53"]}, "run_times": ["the ground state of a slab in VASP, in PBEsol and then r²SCAN, with its answer to a field (107 atoms): 381 s on 16 vCPUs (Intel Xeon).", "the ground state of a slab in VASP, in PBEsol and then r²SCAN and then HSE06 (107 atoms): 1,017 s on 16 vCPUs (AMD EPYC).", "a core hole of a slab in VASP, in PBEsol and then r²SCAN, 4 runs (107 atoms): 229 to 401 s each on 16 vCPUs (AMD EPYC, Intel Xeon).", "a core hole of a slab in VASP, in PBEsol and then r²SCAN and then HSE06, 4 runs (107 atoms): 370 to 695 s each on 16 vCPUs (AMD EPYC)."]}